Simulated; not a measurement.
{"formula": "CsPaV2O8", "space_group": "P-3m1", "property": "orbital make-up of the electronic states", "method": {"name": "r²SCAN, with Löwdin's projections of the states", "program": "our DFT code", "known_error": "In our tests on 61 crystals, our DFT code and VASP agreed within 0.05 eV on a centre and 1 point on a share nine times in ten, but another choice of orbitals often changes a share by 10 to 60% of itself, and typically moves a centre by 0.1 eV, or by 0.3 for an early metal's d and 0.7 for a metal's p."}, "notes": ["Our DFT code projects the states on free atoms' orbitals, made orthogonal by Löwdin's method, and our own script averages over energy, so counts and shares are approximate.", "A shell's centre is the mean energy of the middle 80% of its filled states, over all its element's atoms, and its marks are the means around their 10% and 90% points. Its count includes its share of the bonds, so a formally empty shell has one too.", "What a shell has below the lowest energy that is counted, as in the 2s bands of N, O and F, is left out, so its count can be short.", "Energies are from the valence-band top, and states are counted down to −12 eV, or −17 for Cs 5p. A shell may have gaps between its marks, so its centre is a mean and needn't be a level. Weight in a distant band can pull a mark far out, and the centre too.", "In reality the 5f states of Pa are much changed by spin–orbit coupling and by correlation, which are left out, so their figures are only a rough guide.", "The shares of the highest filled and the lowest empty state are means over any states that are degenerate with them. Those within 0.3 eV can differ, since a flatter band nearby can outweigh that state.", "The rest of the states lies in shells that aren't named, such as most elements' outer s, or in no orbital, as between the atoms. Most metals' empty p shells aren't projected on, so their neighbours' counts and shares take in part of that weight.", "The empty d shell of Cs isn't projected on, so the other atoms' shares take in part of that weight.", "The d shell of Pa is wide enough to take in part of the neighbours' states, so its weight in the filled states can be too high.", "These states are calculated without spin–orbit coupling, which would split Cs 5p.", "The remaining notes are on the crystal's structure and ground state.", "Few compounds of Pa have been made, so a missing competing phase is likelier than usual.", "Where empty 5f levels set the gap, that in r²SCAN can be far narrower than a hybrid functional's, and we haven't tested it against measurement."], "values": {"filled_shells": {"Cs 5p": {"electrons_per_atom": 6.0, "centre_eV": -5.45, "lower_mark_eV": -5.6, "upper_mark_eV": -4.8}, "Pa 6d": {"electrons_per_atom": 1.5, "centre_eV": -2.82, "lower_mark_eV": -4.0, "upper_mark_eV": -1.1}, "Pa 5f": {"electrons_per_atom": 1.5, "centre_eV": -1.81, "lower_mark_eV": -2.7, "upper_mark_eV": -0.6}, "V 3d": {"electrons_per_atom": 2.9, "centre_eV": -2.6, "lower_mark_eV": -3.8, "upper_mark_eV": -1.5}, "O 2p": {"electrons_per_atom": 4.7, "centre_eV": -1.67, "lower_mark_eV": -3.4, "upper_mark_eV": -0.3}}, "shares_within_0.3_eV_of_the_valence_band_top_percent": {"O 2p": 95, "Pa 5f": 1, "V 3d": 1, "the rest": 2}, "shares_within_0.3_eV_of_the_conduction_band_bottom_percent": {"Pa 5f": 57, "V 3d": 33, "O 2p": 7, "Pa 6d": 1, "the rest": 2}, "shares_of_the_highest_filled_state_percent": {"O 2p": 99, "the rest": 1}, "shares_of_the_lowest_empty_state_percent": {"Pa 5f": 46, "V 3d": 45, "O 2p": 6, "the rest": 3}}, "structure": {"cell": {"a": 5.853, "c": 8.305}, "sites": [["Cs", "1a", 0, 0, 0], ["Pa", "1b", 0, 0, 0.5], ["V", "2d", "1/3", "2/3", 0.2751], ["O", "2d", "1/3", "2/3", 0.0811], ["O", "6i", 0.1704, 0.8296, 0.3439]], "relaxed_in": "r²SCAN", "starting_structure": "a calculated one from the Alexandria database"}, "ground_state": {"method": "r²SCAN", "program": "our DFT code", "energy_above_hull_meV_per_atom": 0, "magnetic_order": "none"}, "notes_on_the_results": {"notes": ["The highest energy at which Cs 5p holds most of the states is −5.37 eV, and the next band begins 1.35 eV above that."]}, "run_times": {"this_property": ["Our DFT code, r²SCAN single point with density of states (12 atoms, 75 k-points, 847-point k-mesh for the density of states): 6 s on 16 vCPUs (AMD EPYC)."]}}